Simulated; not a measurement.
{"formula": "In4SbAs3", "space_group": "P-43m", "property": "surface energy and work function", "of": {"face": "(1 1 1)", "terminations": ["3 In, with In at 0.12 Å beneath it as cut", "SbAs3, with In at 0.81 Å beneath it as cut"]}, "method": {"name": "r²SCAN+rVV10 on a slab", "program": "dft", "known_error": "In our r²SCAN tests, work functions were 0.2 eV too low on average and up to 0.7 (37 faces of 16 crystals), and five elements' mean surface energies within 21% of measurement; compounds' are untested."}, "notes": ["The surface stress is rough: in our test on one face of a metal, it went from 0.8 to 1.9 N/m with the mesh and the thickness.", "The cut breaks 4.5 In–As (2.65 Å) and 1.5 In–Sb (2.77 Å) bonds per nm², for the two new faces together.", "The slab's two sides differ, so its energy and stress are their means, and any pair of numbers is in the order of the terminations.", "The slab is bare and stoichiometric. A learned potential (PET-OMat) chose its cut and starting positions, from which r²SCAN+rVV10 relaxed it, with its middle held. A reconstruction may have been missed, and no other thickness was tried.", "The values leave out spin–orbit coupling."], "caution": "Some of these results are doubtful; see the notes after them.", "values": {"mean_surface_energy_J_per_m2": 0.91, "work_function_eV": [3.85, 5.77], "mean_tensile_surface_stress_averaged_over_directions_N_per_m": 0.4, "outer_atoms_move_out_from_slab_middle_A": [{"In": -0.67}, {"As": 0.22, "Sb": -0.72}]}, "structure": {"cell": {"a": 6.195}, "sites": [["In", "4e", 0.2582, 0.2582, 0.2582], ["Sb", "1a", 0, 0, 0], ["As", "3c", 0, 0.5, 0.5]], "relaxed_in": "r²SCAN+rVV10", "starting_structure": "an ordered model of a disordered alloy, made by putting other elements into a structure from the Materials Project or the Crystallography Open Database and relaxing it with the learned potential PET-OMat", "slab": {"atoms": 24, "thickness_A": 10.7, "surface_cell": {"a": 8.76, "b": 8.76, "gamma": 60.0}}}, "ground_state": {"method": "r²SCAN+rVV10", "program": "dft", "energy_above_hull_meV_per_atom": 18, "magnetic_order": "none"}, "notes_on_the_results": {"notes": ["Relaxing moves In atoms by up to 1.2 Å, so the values are of a face that has rearranged, and may no longer end as it was cut.", "Another cut of this face gives 0.84 J/m², as the mean of its two sides.", "The remaining notes are on the crystal's structure and ground state.", "The ground state's bands, in r²SCAN+rVV10, touch or overlap only slightly, and that functional can close a real gap."]}, "run_times": {"this_property": ["The learned potential PET-OMat, first guess at the structure, which DFT may not use (8 atoms): 10 s on 4 vCPUs (AMD EPYC).", "The learned potential PET-OMat, screening and relaxations of candidate slabs, 3 runs (at most 112 atoms): from 55 s (1 face) to 3.7 min (9 faces) on 16 vCPUs (Intel Xeon), summing to 5.8 min.", "r²SCAN+rVV10 relaxation in a fixed cell, 5 runs (cell with vacuum): from 49 s (24 atoms, 30 k-points, 4 steps) to 4.5 min (48 atoms, 18 k-points, 14 steps) on 16 vCPUs (AMD EPYC), summing to 13 min.", "r²SCAN+rVV10 single point, 7 runs: from 32 s (16 atoms, 495 k-points) to 2.6 min (48 atoms, 28 k-points, cell with vacuum) on 16 vCPUs (AMD EPYC), summing to 10 min.", "r²SCAN+rVV10 single point, 2 runs (8 atoms): 77 s (931 k-points) and 81 s (945 k-points) on 4 vCPUs (AMD EPYC).", "r²SCAN+rVV10 single point with band energies, 3 runs (cell with vacuum): from 72 s (24 atoms, 63 k-points, bands at 16 k-points) to 2.8 min (48 atoms, 45 k-points, bands at 14 k-points) on 16 vCPUs (AMD EPYC), summing to 6.7 min.", "Together these used 9.8 vCPU-hours.", "These runs were for 5 cuts of its faces together."]}}